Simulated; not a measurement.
{"title": "H* + H* → H₂(g), at two bonded surface atoms (Ga–H and As–H) on In₀.₅Ga₀.₅As(110)", "sort": "recombinative desorption", "process": "epitaxy on In₀.₅Ga₀.₅As from the vapour, or its doping, pretreatment or contamination", "equation": "H* + H* → H₂(g)", "surface": "In₀.₅Ga₀.₅As(110): unreconstructed, and the face of cleavage rather than the usual one of growth. It is clean but for the reacting site. The site is two bonded surface atoms (Ga and As), which each bear H. In the equation, * marks a group on the surface.", "series": [{"series": "recombinative desorption, as the crystal changes (reaction: H* + H* → H₂(g); face: (110); cover of the other sites: none; site: two bonded surface atoms)", "what_changes": "the crystal", "here": "In₀.₅Ga₀.₅As, at two bonded surface atoms (Ga–H and As–H)"}, {"series": "recombinative desorption, as the reaction changes (crystal: In₀.₅Ga₀.₅As; face: (110); cover of the other sites: none; site: two bonded surface atoms)", "what_changes": "the reaction", "here": "H* + H* → H₂(g), at two bonded surface atoms (Ga–H and As–H)"}], "method": {"slab": "The slab has 5 atomic layers, and was built at the weighted mean of the r²SCAN+rVV10 lattice constants of GaAs and InAs. Its atoms are in one fixed random arrangement, apart from the site's, and other arrangements would give other values. Its lowest layer is held, as is the underside's ending of H. The top's reconstruction and cover were chosen, and weren't tested against others. For this record DFT relaxed all but the 24 held atoms of the slab's 74 (Ga₁₅In₁₅As₃₀H₁₄), in a periodic cell of 12.44 by 11.73 Å at 90° (1.46 nm²) that is 25 Å high.", "dft": "Plane-wave PAW DFT in our DFT code, with a cutoff of 510 eV (around which the plane waves fade out), a 2×2 mesh of k-points shifted from Γ by 0.5 and 0.5 of a step, Gaussian smearing of 0.02 eV and a dipole correction. Each gas is one molecule in a box, at the same cutoff. Structures were converged on r²SCAN+rVV10's own forces, to 0.03 eV/Å unless a doubt says otherwise, by our optimiser, in which a learned potential only chooses the next point. Each energy is then a single point with a search for lower electronic states, magnetic ones included. The values in HSE06-D3(BJ), rev-vdW-DF2, RPBE and ωB97M-V are such single points on r²SCAN+rVV10's structures, and not those methods' own minima or saddles. RPBE has no dispersion term, so can put a state that dispersion binds, as it does a large adsorbed molecule, far too high.", "search": "Paths were searched with the potential PET-MAD (PET-MAD-S 1.6, learned from r²SCAN without spin), with D3(BJ) added. From 1 choice of reacting atoms it relaxed 95 poses with the bonds half made, tried to climb from 1 of them to saddles, and drove the bonds from 10 other starts, and found 11 paths, repeats included. One of the lowest paths was then tried in DFT. Each saddle has a negative curvature in DFT, and was followed down on both sides. A lower path, or another reaction altogether, may exist.", "zero_point_terms": "They are harmonic, from the vibrations of 8 atoms at and around the reacting bonds, with all the others held. Each is for r²SCAN+rVV10's own states, and needn't suit a method whose value is between others.", "warnings": "The optimiser's points go through the program's interface for dynamics, which can warn of a trajectory's energy whenever the search jumps to an unrelated structure. A real change of electronic state at a given structure shows against its single point, and is then listed as a doubt."}, "known_errors": ["This sort of step missed our check against measurements. Against 6 measured barriers to the desorption of H₂ from Si, Ge and diamond, and of HCl and HBr from Ge, with zero-point terms added and the lowest of our mechanisms for each, r²SCAN+rVV10 was off by 0.33 eV on average (15% of their mean size), and too high in 4. On the same structures the error was 0.34 eV (15%) in HSE06-D3(BJ), 0.43 eV (19%) in rev-vdW-DF2, 0.49 eV (21%) in RPBE. Of 8 differences over 0.3 eV between those cases, r²SCAN+rVV10 had the right sign in 8, and was off by 0.63 eV (39%) on average. Most of the references rest on desorption peaks with an assumed prefactor, and are uncertain by about 15%. The largest misses, on diamond, are each for one mechanism. ", "In 94 random steps of this kind, a second search with two to four times the tries found a path more than 0.1 eV lower, or one with no barrier, in 6, where barriers averaged 1.0 eV. Six slower ones hadn't ended, and neither search can find a mechanism that wasn't among its routes.", "On our structures, mostly of non-metals, VASP's single points repeated 133 of r²SCAN+rVV10's barriers to 0.008 eV on average (1% of their mean size), and 159 reaction energies to 0.012 eV (1%). A finer k-mesh moved such values by under 0.01 eV on average (under 1%), and by 0.17 eV at most.", "Energies are electronic ones, extrapolated to no smearing, with no zero-point, thermal or entropy terms and no spin–orbit coupling. They hold for this slab and coverage, and the slab's size wasn't varied for this case."], "doubts": ["Some of these results are doubtful; see the notes after them."], "reacting_bonds": {"site_and_mechanism": "the two groups join and leave", "bonds_to_form": ["H73–H74"], "bonds_to_break": ["Ga8–H73", "As4–H74"]}, "outcome": "One saddle was found on the path.", "values": [{"quantity": "barrier", "definition": "The energy of the saddle less that of the surface before the step. The path itself starts 0.47 eV above the latter, and no barrier between those two was calculated.", "eV": {"r²SCAN+rVV10": 1.31, "HSE06-D3(BJ)": 1.39, "rev-vdW-DF2": 1.21, "RPBE": 1.19, "ωB97M-V": 1.58}, "agreement": "The slab's 4 methods with dispersion span 0.37 eV, or 28% of r²SCAN+rVV10's value.", "zero_point_term_to_add_eV": {"r²SCAN+rVV10": -0.08}}, {"quantity": "reverse barrier", "definition": "The energy of the saddle less that of the path's end.", "eV": {"r²SCAN+rVV10": 1.31, "HSE06-D3(BJ)": 1.36, "rev-vdW-DF2": 1.35, "RPBE": 1.39, "ωB97M-V": 1.55}, "agreement": "The slab's 4 methods with dispersion span 0.24 eV, or 18% of r²SCAN+rVV10's value.", "zero_point_term_to_add_eV": {"r²SCAN+rVV10": -0.02}}, {"quantity": "reaction energy", "definition": "The energy of the products apart less that of the surface before the step. It's negative where the step releases energy. The surface after is the lowest of 2 relaxed forms.", "eV": {"r²SCAN+rVV10": 0.08, "HSE06-D3(BJ)": 0.13, "rev-vdW-DF2": -0.08, "RPBE": -0.25, "ωB97M-V": 0.13}, "agreement": "The slab's 4 methods with dispersion disagree on the sign, and span 0.21 eV. RPBE, without dispersion, has the opposite sign to r²SCAN+rVV10.", "zero_point_term_to_add_eV": {"r²SCAN+rVV10": -0.11}}, {"quantity": "reaction energy before anything leaves", "definition": "The energy of the path's end less that of the surface before the step.", "eV": {"r²SCAN+rVV10": 0.0, "HSE06-D3(BJ)": 0.02, "rev-vdW-DF2": -0.14, "RPBE": -0.2, "ωB97M-V": 0.03}, "agreement": "The slab's 4 methods with dispersion lie on both sides of zero, and span 0.17 eV.", "zero_point_term_to_add_eV": {"r²SCAN+rVV10": -0.06}}, {"quantity": "desorption energy of what leaves", "definition": "The energy of the products apart less that of the path's end. It includes the surface's relaxation afterwards, and no barrier to it was searched for.", "eV": {"r²SCAN+rVV10": 0.07, "HSE06-D3(BJ)": 0.11, "rev-vdW-DF2": 0.06, "RPBE": -0.05, "ωB97M-V": 0.11}, "agreement": "The slab's 4 methods with dispersion agree on the sign, and span 0.05 eV. RPBE, without dispersion, has the opposite sign to r²SCAN+rVV10.", "zero_point_term_to_add_eV": {"r²SCAN+rVV10": -0.06}}], "rate_constants": {"about": "log₁₀ of rates in s⁻¹ over one saddle at one site, by harmonic transition-state theory. Each takes its method's energies, and r²SCAN+rVV10's quantum vibrations of the atoms that the zero-point terms cover, with those under 50 cm⁻¹ raised to that. The spread is that of the methods with dispersion. It isn't the whole error, since tunnelling, other paths, anharmonic motion and the other atoms' entropy are left out. None is given where a barrier is too low for the theory, or from a molecule that the method binds by under 3kT. They haven't been checked against measurements, and aren't rates of growth or etching.", "tables": [{"of": "From the surface before the step over the saddle.", "rates": [{"celsius": 400, "log10_per_second": {"r²SCAN+rVV10": 3.8, "HSE06-D3(BJ)": 3.2, "rev-vdW-DF2": 4.5, "RPBE": 4.7, "ωB97M-V": 1.8}, "spread_in_decades": 2.7}, {"celsius": 550, "log10_per_second": {"r²SCAN+rVV10": 5.5, "HSE06-D3(BJ)": 5.0, "rev-vdW-DF2": 6.1, "RPBE": 6.2, "ωB97M-V": 3.8}, "spread_in_decades": 2.3}, {"celsius": 700, "log10_per_second": {"r²SCAN+rVV10": 6.7, "HSE06-D3(BJ)": 6.3, "rev-vdW-DF2": 7.2, "RPBE": 7.3, "ωB97M-V": 5.3}, "spread_in_decades": 1.9}]}]}, "states": {"about": "All of these are r²SCAN+rVV10's, unless a key names another method. An atom's number is its place in the cell, and a bonded neighbour is any atom within about 1.3 times the sum of the covalent radii, which at a saddle can be a mere contact. Energies count from the surface before the step, with any arriving gas far away. An imaginary wavenumber is from DFT's curvature along a direction that the optimiser's model gave, so its size is a lower limit. Stiff vibrations are the harmonic ones above 1300 cm⁻¹, of the atoms around the reacting bonds alone. A slab's gap and edges are those of the whole thin slab at its k-points, surface states and underside included, so they aren't the material's own. Those points omit Γ, so they can overstate even the slab's gap, and serve only to compare states. Where a molecule has no bound empty level, its LUMO is a state of its box. The dipole is the whole cell's, and is positive where its positive end is on top.", "in_order": [{"state": "the surface before the step", "is": "a minimum", "energy_eV": 0.0, "lengths_Å": {"H73–H74": 3.79, "Ga8–H73": 1.56, "As4–H74": 1.51}, "stiff_vibrations_per_cm": [1928, 2187], "bonded_neighbours_Å": {"As4": "H74 1.51, Ga8 2.53, In7 2.60, In16 2.65", "Ga8": "H73 1.56, As5 2.45, As20 2.49, As4 2.53", "H73": "Ga8 1.56", "H74": "As4 1.51"}, "bader_charges_e": {"As4": -0.33, "Ga8": 0.86, "H73": -0.36, "H74": -0.21}, "gap_eV": {"r²SCAN+rVV10": 1.8, "HSE06-D3(BJ)": 2.18}, "band_edges_from_the_vacuum_eV": {"r²SCAN+rVV10": {"highest_filled": -5.37, "lowest_empty": -3.57}, "HSE06-D3(BJ)": {"highest_filled": -5.53, "lowest_empty": -3.36}}, "dipole_e_Å": 0.06}, {"state": "the path's start", "is": "a minimum", "energy_eV": 0.47, "lengths_Å": {"H73–H74": 2.82, "Ga8–H73": 1.55, "As4–H74": 1.56}}, {"state": "the saddle", "is": "a saddle", "energy_eV": 1.31, "lengths_Å": {"H73–H74": 1.18, "Ga8–H73": 1.67, "As4–H74": 1.8}, "angles_deg": {"Ga8–H73–H74": 75, "As4–H74–H73": 164}, "imaginary_wavenumber_per_cm": 1077, "stiff_vibrations_per_cm": [1607], "bonded_neighbours_Å": {"As4": "H74 1.80, In7 2.59, In16 2.66, Ga8 2.82", "Ga8": "H73 1.67, H74 1.78, As5 2.41, As20 2.43, As4 2.82", "H73": "Ga8 1.67", "H74": "Ga8 1.78, As4 1.80"}, "bader_charges_e": {"As4": -0.57, "Ga8": 0.78, "H73": -0.3, "H74": -0.01}, "gap_eV": {"r²SCAN+rVV10": 1.77, "HSE06-D3(BJ)": 2.14}, "dipole_e_Å": 0.03}, {"state": "the path's end", "is": "a minimum", "energy_eV": 0.0, "lengths_Å": {"H73–H74": 0.75, "Ga8–H73": 2.94, "As4–H74": 3.62}, "stiff_vibrations_per_cm": [4340], "bonded_neighbours_Å": {"As4": "Ga8 2.42, In7 2.58, In16 2.65", "Ga8": "As4 2.42, As5 2.43, As20 2.44", "H73": "H74 0.75", "H74": "H73 0.75"}, "bader_charges_e": {"As4": -0.66, "Ga8": 0.68, "H73": 0.0, "H74": -0.01}, "gap_eV": {"r²SCAN+rVV10": 1.72, "HSE06-D3(BJ)": 2.09}, "dipole_e_Å": 0.06}, {"state": "the surface after the step", "is": "a minimum", "bonded_neighbours_Å": {"As4": "Ga8 2.42, In7 2.58, In16 2.65", "Ga8": "As4 2.42, As5 2.43, As20 2.43"}, "bader_charges_e": {"As4": -0.66, "Ga8": 0.66}, "gap_eV": {"r²SCAN+rVV10": 1.71, "HSE06-D3(BJ)": 2.08}, "band_edges_from_the_vacuum_eV": {"r²SCAN+rVV10": {"highest_filled": -5.39, "lowest_empty": -3.68}, "HSE06-D3(BJ)": {"highest_filled": -5.55, "lowest_empty": -3.47}}, "dipole_e_Å": 0.03}, {"state": "the leaving gas", "is": "a molecule of H₂", "lengths_Å": {"H73–H74": 0.74}, "stiff_vibrations_per_cm": [4429], "bonded_neighbours_Å": {"H73": "H74 0.74", "H74": "H73 0.74"}, "bader_charges_e": {"H73": 0.0, "H74": 0.0}, "homo_lumo_gap_eV": {"r²SCAN+rVV10": 10.91, "HSE06-D3(BJ)": 11.49}}]}, "structures": {"about": "Positions in Å of the reacting groups and the atoms that hold them, with the vacuum along +z. The slab is periodic in its plane, so two bonded atoms may be printed a cell apart. The minima and saddles are r²SCAN+rVV10's.", "the path's start": "As4 2.18 4.32 15.94; As5 6.04 4.13 15.90; In7 -0.10 5.40 15.33; Ga8 4.58 6.05 15.67; In16 2.05 2.86 13.71; As20 4.21 7.42 13.66; H73 4.24 6.80 16.98; H74 2.77 5.42 15.00", "the saddle": "As4 2.19 4.19 16.08; As5 6.08 4.07 15.91; In7 0.01 5.38 15.37; Ga8 4.43 5.74 15.37; In16 2.13 2.95 13.73; As20 4.16 7.40 13.62; H73 3.92 6.46 16.79; H74 3.08 5.69 16.52", "the path's end": "As4 2.25 4.26 16.02; As5 6.07 4.12 15.88; In7 0.05 5.42 15.34; Ga8 4.17 5.48 15.19; In16 2.09 2.89 13.76; As20 4.16 7.41 13.70; H73 4.62 7.38 17.40; H74 4.01 7.01 17.60"}, "notes_on_the_results": {"doubts": ["The path's start lies 0.47 eV above the surface before the step. No path up to it was converged, so a higher saddle may lie there."]}, "run_times": ["relaxations with the learned potential PET-MAD and D3(BJ) (74 atoms): 29 s on 8 vCPUs (AMD EPYC).", "search for the step's paths with the learned potential PET-MAD and D3(BJ) (74 atoms): 576 s on 16 vCPUs (AMD EPYC).", "r²SCAN+rVV10 relaxation in our DFT code, with the learned potential PET-MAD choosing the steps, 3 runs (72 to 74 atoms): 57 to 191 s each on 16 vCPUs (AMD EPYC, Intel Xeon).", "r²SCAN+rVV10 single point in our DFT code, with a search for lower electronic states, 7 runs (72 to 74 atoms): 109 to 321 s each on 16 vCPUs (AMD EPYC, Intel Xeon).", "r²SCAN+rVV10 search for saddles and their ends in our DFT code, with the learned potential PET-MAD choosing the steps (74 atoms): 578 s on 16 vCPUs (AMD EPYC).", "r²SCAN+rVV10 relaxation of a molecule in our DFT code, with the learned potential PET-MAD choosing the steps (2 atoms): 16 s on 8 vCPUs (AMD EPYC).", "r²SCAN+rVV10 single point of a molecule in our DFT code, with a search for lower electronic states (2 atoms): 17 s on 8 vCPUs (AMD EPYC).", "rev-vdW-DF2 single point of a molecule in our DFT code, with a search for lower electronic states (2 atoms): 12 s on 8 vCPUs (AMD EPYC 9755).", "RPBE single point of a molecule in our DFT code, with a search for lower electronic states (2 atoms): 7 s on 8 vCPUs (AMD EPYC 9755).", "HSE06-D3(BJ) single point of a molecule in our DFT code, with a search for lower electronic states (2 atoms): 10 s on 8 vCPUs (AMD EPYC 9755).", "ωB97M-V single point of a molecule in our DFT code, with a search for lower electronic states (2 atoms): 49 s on 8 vCPUs (AMD EPYC 9755).", "rev-vdW-DF2 single point in our DFT code, with a search for lower electronic states (74 atoms): 92 s on 16 vCPUs (AMD EPYC).", "RPBE single point in our DFT code, with a search for lower electronic states (74 atoms): 85 s on 16 vCPUs (AMD EPYC).", "HSE06-D3(BJ) single point in our DFT code, with a search for lower electronic states (74 atoms): 28 s on one H100.", "ωB97M-V single point in our DFT code, with a search for lower electronic states (74 atoms): 68 s on one H100.", "rev-vdW-DF2 single points on 3 structures in our DFT code, with a search for lower electronic states (74 atoms): 393 s on 16 vCPUs (AMD EPYC).", "RPBE single points on 3 structures in our DFT code, with a search for lower electronic states (74 atoms): 452 s on 16 vCPUs (Intel Xeon).", "HSE06-D3(BJ) single points on 3 structures in our DFT code, with a search for lower electronic states (74 atoms): 1,961 s on 16 vCPUs (AMD EPYC).", "ωB97M-V single points on 3 structures in our DFT code, with a search for lower electronic states (74 atoms): 11,303 s on 16 vCPUs (AMD EPYC).", "r²SCAN+rVV10 force constants by finite differences in our DFT code, 4 runs (72 to 74 atoms): 582 to 3,377 s each on 16 vCPUs (AMD EPYC, Intel Xeon).", "r²SCAN+rVV10 force constants by finite differences in our DFT code (2 atoms): 36 s on 8 vCPUs (AMD EPYC 9755)."]}